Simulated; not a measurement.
{"formula": "GaSe", "space_group": "R3m", "property": "point defect", "of": {"defect": "N on Se's site", "site": ["Se", "3a", 0, 0, 0.2853]}, "method": {"name": "r²SCAN+rVV10 supercell at one k-point, searched from several starting structures in PBEsol, corrected for its size, and set against HSE06's band edges, with the energies of the states that are stable or nearly so from a larger supercell of 128 atoms", "program": "VASP 6.6.1, with our DFT code for the band edges and the permittivity, and pydefect 0.10.1 for the correction", "known_error": "Twenty-four acceptors' levels were 0.26 eV from measured ones on average, and mostly too deep; formation energies were 0.5 eV off for Schottky and Frenkel pairs, nearly all in halides, and a like calculation of neutral oxygen vacancies was 0.8 eV off; those tests had no larger supercell, with which 21 acceptors' error fell from 0.22 to 0.16 eV."}, "notes": ["N₂ is taken as no richer than at 1000 K and 1 bar, and all else is at 0 K.", "The remaining notes are on the crystal's structure and ground state.", "The gap in r²SCAN+rVV10 is typically 20 to 30% too narrow, by our tests."], "caution": "Some of these results are doubtful; see the notes after them.", "values": {"host_band_gap_eV": 1.84, "stable_charges": [0, -1], "transition_levels": [{"charges": "0/-1", "above_valence_band_eV": 0.07, "below_conduction_band_eV": 1.77, "kind": "probably a shallow acceptor"}], "formation_energy_with_fermi_level_at_valence_band_top_eV": {"0": 2.31, "-1": 2.39}, "formation_energy_with_fermi_level_in_mid_gap_eV": 1.47, "growth_for_these_energies": {"favours_the_defect": "most", "chemical_potentials_from_elements_at_0_K_eV": {"N": -1.43, "Se": -1.35}, "in_equilibrium_with": ["solid GaN from the Materials Project"]}, "unpaired_electrons": {"0": 1, "-1": 0}}, "structure": {"cell": {"a": 3.755, "c": 24.09}, "sites": [["Ga", "3a", 0, 0, 0], ["Ga", "3a", 0, 0, 0.1009], ["Se", "3a", 0, 0, 0.2853], ["Se", "3a", 0, 0, 0.4823]], "relaxed_in": "r²SCAN+rVV10", "starting_structure": "a calculated one from the Materials Project"}, "ground_state": {"method": "r²SCAN+rVV10", "program": "our DFT code", "energy_above_hull_meV_per_atom": 0, "magnetic_order": "none"}, "notes_on_the_results": {"notes": ["Charges from +1 to −1 were calculated, in a supercell of 48 atoms whose images lie 11.2 Å apart. There, at one mean-value k-point, away from Γ, VASP relaxed 16 defect structures with PBEsol, and then, with r²SCAN+rVV10, the best at each charge that the defect held. A relaxation stops, often at its first step in the second functional, once it is predicted to gain under 4 meV more in the first or 8 meV in the second, and that gain is counted. One that runs out of steps may have up to 50 meV left. The size correction (after Kumagai and Oba) uses a static permittivity of 6.1 to 10.4 by axis. Each of two sites of Se had its own search through the charges. The numbers here are for the site Se1, on which the defect costs least in r²SCAN+rVV10, to within 0.05 eV, at a charge of 0.", "Aligned by the mean electrostatic potential, HSE06's valence-band top lies 0.18 eV below r²SCAN+rVV10's, and its conduction-band bottom 0.26 eV above r²SCAN+rVV10's, whose gap is 1.40 eV with the supercell's settings. Unless it is said below, a deep level stays put while those edges move, so its depth changes by that edge's shift.", "With r²SCAN+rVV10, VASP also relaxed the states that are stable or nearly so in a larger supercell, of 128 atoms whose images lie 15.0 Å apart, and corrected them likewise. That changed their energies by +0.27 eV at +1, +0.12 eV at 0 and +0.01 eV at −1. The results include those changes, while the structures and any other state's energy are the first cell's. Counting from the valence-band top, the first cell alone gave (0/−1) at 0.19 eV. A still larger cell might move (0/−1) by up to as much again, either way.", "At a charge of 0 the hole has a wide orbital made of the band's own states, so that hole's energy is counted from the valence-band top, and moves with it from r²SCAN to HSE06.", "At a charge of −1, it has 3 Ga at 1.93 Å, where Se had 3 Ga at 2.46 Å, and lies 0.5 Å off the site. At a charge of 0, with one unpaired electron, it has 3 Ga at 1.93 Å, where Se had 3 Ga at 2.46 Å, and lies 0.6 Å off the site.", "The levels on the other site are only for information, and are from r²SCAN+rVV10's energies in the first supercell, counted from HSE06's valence-band top. On Se2 it costs as much in mid-gap, and has (0/−1) at 0.19 eV.", "With the Fermi level at the valence-band top, the formation energy is 2.67 eV at a charge of +1. By these runs that charge is never stable, and in a larger cell the defect may not keep it.", "The level (0/−1) is probably shallow, since nearly all of its depth is the correction for the cell's size. Only the nearest neighbours are listed, so longer bonds may be left out. An element's sites are numbered in the order in which the structure lists them."]}, "run_times": {"this_property": ["Our DFT code, r²SCAN single point, 2 runs (4 atoms): 5 s (100 k-points) and 12 s (400 k-points) on 4 vCPUs.", "Our DFT code, r²SCAN single point with band energies, 4 runs (4 atoms): from 7 s (100 k-points, bands at 25 k-points) to 11 s (100 k-points, bands at 80 k-points) on 4 vCPUs, summing to 36 s.", "Our DFT code, HSE06 single point with band energies (4 atoms, 196 k-points, bands at 2 k-points): 23 s on 16 vCPUs (AMD EPYC).", "Our DFT code, r²SCAN DFPT Γ-point phonons, permittivity and Born charges with their ground state (4 atoms, 256 k-points, 864-point k-mesh for the density and further k-points of its own for the field's response): 31 s on 16 vCPUs (AMD EPYC).", "pydefect, finite-size charge corrections, 18 runs: 2 to 4 s each on 4 vCPUs, summing to 42 s.", "Its runs, timed or not, include those on the perfect crystal, and any on an element, but not those behind its hull of competing phases."]}}